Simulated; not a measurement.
{"formula": "CsScCl3", "space_group": "P6_3/mmc", "property": "a calculation that gave no result", "of": {"calculation": "magnetocrystalline anisotropy", "settings": {"functional": "r2SCAN", "self-consistent": false}}, "method": {"name": "magnetocrystalline anisotropy, for the crystal as relaxed in r²SCAN+rVV10", "program": "dft"}, "notes": ["The remaining notes are on the crystal's structure and ground state.", "Without a U, r²SCAN+rVV10 can turn an insulating oxide or halide with moments into a metal.", "r²SCAN+rVV10 can give a metal moments that are too large, or that the real one lacks, and can choose the wrong order."], "structure": {"cell": {"a": 7.368, "c": 5.904}, "sites": [["Cs", "2c", "1/3", "2/3", 0.25], ["Sc", "2a", 0, 0, 0], ["Cl", "6h", 0.8345, 0.669, 0.25]], "relaxed_in": "r²SCAN+rVV10", "starting_structure": "a measured one from the Crystallography Open Database"}, "ground_state": {"method": "r²SCAN+rVV10", "program": "dft", "energy_above_hull_meV_per_atom": 4, "magnetic_order": "ferromagnetic", "kind_of_order_is_decided_in_this_method": false}, "notes_on_the_results": {"notes": ["The anisotropy is not settled, since the spins' response to spin–orbit coupling could not be solved."]}, "run_times": {"this_calculation": ["r²SCAN single point with force-theorem magnetic anisotropy, stopped by an error (10 atoms, 175 k-points, spin-polarised): 18 s on 16 vCPUs (AMD EPYC)."]}}